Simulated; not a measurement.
{"formula": "PbThTe3", "space_group": "P2_1/m", "property": "band gap", "method": {"name": "HSE06, without phonons or spin–orbit coupling, but for the values that name the coupling", "program": "dft", "known_error": "In our tests on 56 compounds of Tl, Pb or Bi, HSE06 without spin–orbit coupling missed the measured gap by 0.5 eV on average, and was usually too wide."}, "notes": ["HSE06's band edges were sought on its k-mesh, at points where the ground state's bands lie at or near their edges, and where its own levels pointed to a narrower gap. So a place that symmetry doesn't fix is usually taken from those bands, and is only rough.", "The change that spin–orbit coupling makes to the gap is from HSE06 made self-consistent with it.", "In our tests on 16 gaps under 4 eV, HSE06 with the coupling was 0.2 eV narrower than measured on average, and it can be 1 eV narrower in an ionic crystal.", "Coordinates of k are in the reciprocal axes of the conventional cell.", "The remaining notes are on the crystal's structure and ground state.", "The ground state's two gaps alone don't show whether spin–orbit coupling has inverted the bands."], "structure": {"cell": {"a": 8.766, "b": 4.384, "c": 9.622, "beta": 111.15}, "sites": [["Pb", "2e", 0.0528, 0.25, 0.2942], ["Th", "2e", 0.5168, 0.25, 0.24], ["Te", "2e", 0.1889, 0.25, 0.6398], ["Te", "2e", 0.6557, 0.25, 0.6098], ["Te", "2e", 0.6884, 0.25, 0.9924]], "relaxed_in": "r²SCAN+rVV10", "starting_structure": "a calculated one from the Alexandria database"}, "values": {"band_gap_eV": 1.12, "gap_type": "indirect, but nearly direct", "valence_top_at": "Γ", "conduction_bottom_at": "near k = (0.17, 0, 0.07)", "least_direct_gap_eV": 1.14, "least_direct_gap_at": "Γ", "band_gap_with_spin_orbit_eV": 0.84, "gap_type_with_spin_orbit": "indirect", "least_direct_gap_with_spin_orbit_eV": 0.98}, "ground_state": {"method": "r²SCAN+rVV10", "program": "dft", "energy_above_hull_meV_per_atom": 19, "band_gap_eV": 0.89, "band_gap_with_spin_orbit_eV": 0.64, "magnetic_order": "none"}, "notes_on_the_results": {"notes": ["At their nearest, the two edges' k-points lie 0.16 Å⁻¹ apart."]}, "run_times": {"this_property": ["HSE06 single point with band energies, 3 runs (10 atoms): from 20 s (12 k-points, bands at 6 k-points) to 36 s (30 k-points, bands at 6 k-points) on 16 vCPUs (Intel Xeon), summing to 89 s.", "HSE06+SOC single point with band energies (10 atoms, 30 k-points, bands at 2 k-points): 2.0 min on 32 vCPUs (Intel Xeon).", "Together these used 89 vCPU-minutes."]}}